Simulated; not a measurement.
{"formula": "Ba2SrPt7B2", "space_group": "R-3m", "property": "plasma frequency and Fermi velocity", "method": {"name": "r²SCAN", "program": "The DFT code and BoltzTraP2 26.3.1", "known_error": "In our tests on 28 metals, its plasma frequencies missed the measured ones by 13% in the median and were mostly too high, most of all in the magnets Fe and FeSn, at 1.7 and 2.6 times the measured."}, "notes": ["BoltzTraP2 interpolated the bands from 5538 irreducible k-points. The sums over the Fermi surface are at 300 K, without spin–orbit coupling. The plasma frequency is Drude's, unscreened. All electrons are taken to have one mean free path λ, which isn't calculated. Correlations that make electrons heavier are left out."], "structure": {"cell": {"a": 5.642, "c": 23.687}, "sites": [["Ba", "6c", 0, 0, 0.1432], ["Sr", "3a", 0, 0, 0], ["Pt", "3b", 0, 0, 0.5], ["Pt", "18h", 0.1645, 0.8355, 0.3958], ["B", "6c", 0, 0, 0.3302]], "relaxed_in": "r²SCAN", "starting_structure": "a calculated one from the Open Quantum Materials Database"}, "values": {"plasma_frequency_eV": 2.9, "rms_fermi_velocity_1e5_m_per_s": 5.43, "resistivity_times_mean_free_path_1e-16_ohm_m2": 33.1, "lowest_plasma_frequency_eV": 2.16, "highest_plasma_frequency_eV": 4.0, "resistivity_times_mean_free_path_along_best_axis_1e-16_ohm_m2": 19.1, "resistivity_times_mean_free_path_along_worst_axis_1e-16_ohm_m2": 52.3}, "ground_state": {"method": "r²SCAN", "program": "dft", "energy_above_hull_meV_per_atom": 0, "magnetic_order": "none"}, "notes_on_the_results": {"notes": ["The plasma frequency is 2.16 eV in the ab plane and 4.00 along c, with a root mean square of 2.90. On their own k-mesh, these sums have 0.20 states per eV and atom at the Fermi level.", "The resistivity times λ is 52.3 × 10⁻¹⁶ Ω m² in the ab plane and 19.1 along c, with a harmonic mean of 33.1."]}, "run_times": {"this_property": ["r²SCAN single point with band energies (12 atoms, 196 k-points, bands at 40 k-points): 16 s on 4 vCPUs (AMD EPYC).", "r²SCAN single point with band energies, 13 runs (12 atoms, 196 k-points): from 14 s (bands at 132 k-points) to 49 s (bands at 944 k-points) on 16 vCPUs, summing to 6.6 min.", "BoltzTraP2, band interpolation and Boltzmann transport, 4 runs (12 atoms, 5 bands): from 4 s (40 irreducible k-points) to 19 s (1,887 irreducible k-points) on 4 vCPUs (AMD EPYC), summing to 34 s.", "BoltzTraP2, band interpolation and Boltzmann transport (12 atoms, 5 bands, 5,538 irreducible k-points): 1.9 min on 32 vCPUs (Intel Xeon).", "Together these used 2.8 vCPU-hours."]}}